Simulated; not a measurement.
{"formula": "Mg6Bi2AsN", "space_group": "Fm-3m", "property": "infrared spectrum", "method": {"name": "r²SCAN, from the harmonic vibrations at Γ and the Born charges", "program": "dft", "known_error": "In our tests of r²SCAN on 200 measured infrared and Raman lines of 41 crystals, half of the frequencies were within 1.6% and nine in ten within 7%, soft ones worst, but no intensity was compared with a measurement."}, "notes": ["By symmetry, the optical modes are A1g + Eg + 2T2g, seen in Raman spectra alone; 4T1u, seen in infrared spectra alone; and T1g + T2u, seen in neither.", "Only a few kinds of bond are examined in naming a mode's motion, so it may also stretch others.", "The lines are at their harmonic, transverse frequencies, and a negative one is imaginary. Stability away from Γ wasn't calculated. Intensities are areas, averaged over directions and for a mole of the formula as it's written. A relative one has the largest as 100, and is null where symmetry forbids the line. Only the main shares of the kinetic energy are given.", "The remaining notes are on the crystal's structure and ground state.", "The ground state's two gaps alone don't show whether spin–orbit coupling has inverted the bands.", "Without spin–orbit coupling, the gap in r²SCAN of a compound of Pb, Bi or Po can be far wider than the real one, as it is in PbTe and Bi₂Te₃.", "With spin–orbit coupling a gap in r²SCAN is usually too narrow, unless the bands are inverted, so it needn't be nearer the real one than the gap without."], "caution": "Some of these results are doubtful; see the notes after them.", "values": {"infrared_active_lines": 4, "strongest_line_cm-1": null, "as_calculated_for_the_unstable_structure": {"strongest_line_cm-1": 490, "its_intensity_km_per_mol": 6074, "total_intensity_km_per_mol": 11721, "highest_polar_longitudinal_frequency_cm-1": 526, "lines": [{"frequency_cm-1": -69, "symmetry": "T1g", "relative_intensity": null, "raman_active": false, "kinetic_energy": "Mg 100%", "motion": "turns Mg₆N groups"}, {"frequency_cm-1": 78, "symmetry": "T2g", "relative_intensity": null, "raman_active": true, "kinetic_energy": "Bi 100%"}, {"frequency_cm-1": 93, "symmetry": "T1u", "relative_intensity": 42, "raman_active": false, "kinetic_energy": "Mg 55%, Bi 34%"}, {"frequency_cm-1": 103, "symmetry": "T2u", "relative_intensity": null, "raman_active": false, "kinetic_energy": "Mg 100%", "motion": "bends Mg₆N groups"}, {"frequency_cm-1": 136, "symmetry": "T1u", "relative_intensity": 44, "raman_active": false, "kinetic_energy": "As 59%, Mg 39%"}, {"frequency_cm-1": 180, "symmetry": "T2g", "relative_intensity": null, "raman_active": true, "kinetic_energy": "Mg 100%", "motion": "bends Mg₆N groups"}, {"frequency_cm-1": 310, "symmetry": "Eg", "relative_intensity": null, "raman_active": true, "kinetic_energy": "Mg 100%", "motion": "stretches Mg–N antisymmetrically"}, {"frequency_cm-1": 323, "symmetry": "T1u", "relative_intensity": 7, "raman_active": false, "kinetic_energy": "Mg 59%, As 21%, N 20%", "motion": "bends Mg₆N groups"}, {"frequency_cm-1": 420, "symmetry": "A1g", "relative_intensity": null, "raman_active": true, "kinetic_energy": "Mg 100%", "motion": "stretches Mg–N symmetrically"}, {"frequency_cm-1": 490, "symmetry": "T1u", "relative_intensity": 100, "raman_active": false, "kinetic_energy": "N 75%, Mg 25%", "motion": "stretches Mg–N antisymmetrically"}]}}, "structure": {"cell": {"a": 9.37}, "sites": [["Mg", "24e", 0.273, 0, 0], ["Bi", "8c", 0.25, 0.25, 0.25], ["As", "4a", 0, 0, 0], ["N", "4b", 0.5, 0.5, 0.5]], "relaxed_in": "r²SCAN", "starting_structure": "a calculated one from the Alexandria database"}, "ground_state": {"method": "r²SCAN", "program": "dft", "energy_above_hull_meV_per_atom": 65, "magnetic_order": "none"}, "notes_on_the_results": {"notes": ["No line or strength counts as a value, since the structure is unstable.", "The Born charges, as means over directions and each element's atoms, are 2.70 for Mg, −3.96 for Bi, −3.20 for As and −5.07 for N. A line's dipole needn't follow from the mean Born charges, since their principal values run from 1.85 to 3.12 for Mg. A flat surface's strongest phonon polariton, at which the permittivity is −1, lies at 524 cm⁻¹.", "An imaginary frequency means that in r²SCAN the crystal would distort along that vibration. Moving the atoms along the vibration at 69i cm⁻¹ would lower the space group to I4/m, R-3 or C2/m, or further, depending on how its components are combined.", "Spin–orbit coupling more than halves the gap in r²SCAN, so these values, which leave it out, may be far off."]}, "run_times": {"this_property": ["r²SCAN DFPT Γ-point phonons, permittivity and Born charges with their ground state (10 atoms, 6×6×6 k-mesh, further k-points of its own for the field's response): 71 s on 16 vCPUs (Intel Xeon)."]}}